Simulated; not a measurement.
{"formula": "HgC12N6H8Cl2", "space_group": "P-1", "property": "orbital make-up of the electronic states", "method": {"name": "r²SCAN+rVV10, with Löwdin's projections of the states", "program": "our DFT code", "known_error": "In our tests on 61 crystals, our DFT code and VASP agreed within 0.05 eV on a centre and 1 point on a share nine times in ten, but another choice of orbitals often changes a share by 10 to 60% of itself, and typically moves a centre by 0.1 eV, or by 0.3 for an early metal's d and 0.7 for a metal's p."}, "notes": ["Our DFT code projects the states on free atoms' orbitals, made orthogonal by Löwdin's method, and our own script averages over energy, so counts and shares are approximate.", "A shell's centre is the mean energy of the middle 80% of its filled states, over all its element's atoms, and its marks are the means around their 10% and 90% points. Its count includes its share of the bonds, so a formally empty shell has one too.", "Energies are from the valence-band top, and states are counted down to −12 eV, or −17 for Hg 5d. A shell may have gaps between its marks, so its centre is a mean and needn't be a level. Weight in a distant band can pull a mark far out, and the centre too.", "The shares of the highest filled and the lowest empty state are means over any states that are degenerate with them. Those within 0.3 eV can differ, since a flatter band nearby can outweigh that state.", "The rest of the states lies in shells that aren't named, such as most elements' outer s, or in no orbital, as between the atoms. Most metals' empty p shells aren't projected on, so their neighbours' counts and shares take in part of that weight.", "These states are calculated without spin–orbit coupling, which would split Hg 5d.", "The remaining notes are on the crystal's structure and ground state.", "The gap in r²SCAN+rVV10 is typically 20 to 30% too narrow, by our tests."], "caution": "Some of these results are doubtful; see the notes after them.", "values": {"filled_shells": {"Hg 5d": {"electrons_per_atom": 9.9, "centre_eV": -5.4, "lower_mark_eV": -6.1, "upper_mark_eV": -3.4}, "C 2p": {"electrons_per_atom": 2.7, "centre_eV": -5.4, "lower_mark_eV": -10.1, "upper_mark_eV": -1.6}, "N 2p": {"electrons_per_atom": 3.3, "centre_eV": -4.67, "lower_mark_eV": -9.8, "upper_mark_eV": -0.9}, "H 1s": {"electrons_per_atom": 0.7, "centre_eV": -6.06, "lower_mark_eV": -10.2, "upper_mark_eV": -3.5}, "Cl 3p": {"electrons_per_atom": 5.6, "centre_eV": -1.62, "lower_mark_eV": -3.8, "upper_mark_eV": -0.9}}, "shares_within_0.3_eV_of_the_valence_band_top_percent": {"N 2p": 60, "Cl 3p": 11, "C 2p": 7, "Hg 5d": 6, "the rest": 16}, "shares_within_0.3_eV_of_the_conduction_band_bottom_percent": {"N 2p": 92, "C 2p": 4, "Cl 3p": 1, "the rest": 3}, "shares_of_the_highest_filled_state_percent": {"N 2p": 57, "Cl 3p": 13, "C 2p": 7, "Hg 5d": 7, "the rest": 16}, "shares_of_the_lowest_empty_state_percent": {"N 2p": 89, "C 2p": 7, "the rest": 3}}, "structure": {"cell": {"a": 7.257, "b": 7.483, "c": 7.353, "alpha": 114.6, "beta": 93.12, "gamma": 109.71}, "sites": [["Hg", "1a", 0, 0, 0], ["C", "2i", 0.1537, 0.5106, 0.4182], ["C", "2i", 0.3265, 0.2845, 0.662], ["C", "2i", 0.3267, 0.4756, 0.8087], ["C", "2i", 0.334, 0.5222, 0.3335], ["C", "2i", 0.5013, 0.6604, 0.8792], ["C", "2i", 0.5017, 0.7152, 0.4123], ["N", "2i", 0.0045, 0.3179, 0.3567], ["N", "2i", 0.1513, 0.6938, 0.5614], ["N", "2i", 0.3323, 0.3383, 0.1882], ["H", "2i", 0.1957, 0.4827, 0.8704], ["H", "2i", 0.1938, 0.1368, 0.6032], ["H", "2i", 0.4987, 0.8592, 0.5325], ["H", "2i", 0.507, 0.8125, 0.9953], ["Cl", "2i", 0.1409, 0.8312, 0.1526]], "relaxed_in": "r²SCAN+rVV10", "starting_structure": "a measured one from the Crystallography Open Database"}, "ground_state": {"method": "r²SCAN+rVV10", "program": "our DFT code", "energy_above_hull_meV_per_atom": 347, "magnetic_order": "none"}, "notes_on_the_results": {"notes": ["What a shell has below the lowest energy that is counted, as in the 2s bands of N, O and F, is left out, so its count can be short. That limit may run through a band here, so the marks and centres of C 2p and H 1s may depend on it.", "The remaining notes are on the crystal's structure and ground state.", "Its volume ends 7% smaller and its cell's c ends 6% shorter than in the measured structure from which it began. The calculation leaves out thermal and zero-point expansion."]}, "run_times": {"this_property": ["Our DFT code, r²SCAN+rVV10 single point with density of states (29 atoms, 4×4×4 k-mesh, 9×9×9 k-mesh for the density of states): 59 s on 16 vCPUs (AMD EPYC)."]}}